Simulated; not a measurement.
{"formula": "Mn3N2", "space_group": "I4/mmm", "property": "phonon-limited electrical resistivity", "method": {"name": "Harmonic phonons and their coupling to each spin's electrons by linear response in PBEsol, without spin–orbit coupling, and then the Boltzmann equation with the spins held in the ground state's order, whose result our own script scales to the converged plasma energies", "program": "dft", "known_error": "It leaves out magnons and disorder of the spins, and in our tests it gave 0.24 to 0.79 times the measured resistivities of seven magnets that are ordered at 300 K, and Fe's current a polarisation of 21%, against 77% measured in a film (arXiv:2412.20531)."}, "notes": ["The mesh of phonons stands for a supercell 11 Å wide.", "Magnons and disorder of the spins are left out. They add to the resistivity and mix the two spins' currents, the more so the nearer the ordering temperature is, which isn't calculated here.", "A magnet's phonons are interpolated plainly, with no correction from the mesh for the Fermi surface, which can put λ a fifth or more off.", "These numbers are for spins that are held in order, which can itself make directions differ. If the real crystal orders only below 300 K, or not at all, then at 300 K its current isn't polarised, and any disordered moments may scatter more than the phonons do.", "It's in PBEsol since the DFT code's linear response in r²SCAN doesn't take magnets.", "The remaining notes are on the crystal's structure and ground state.", "r²SCAN can give a metal moments that are too large, or that the real one lacks, and can choose the wrong order.", "r²SCAN's large moments on Mn made several metals' volumes over 5% too large in our tests."], "caution": "Some of these results are doubtful; see the notes after them.", "values": {"resistivity_300K_microohm_cm": 62, "resistivity_by_axis_300K_microohm_cm": {"a": 46, "c": 220}, "current_weighted_mean_free_path_300K_nm": 2.3, "size_of_the_currents_spin_polarisation_percent": 0, "carriers_by_spin": {"each": {"plasma_energy_eV": 2.9, "states_at_fermi_level_per_eV_per_atom": 0.28, "electron_phonon_coupling_lambda": 1.15, "transport_electron_phonon_coupling": 1.18}}}, "structure": {"cell": {"a": 2.962, "c": 12.055}, "sites": [["Mn", "2a", 0, 0, 0], ["Mn", "4e", 0, 0, 0.3335], ["N", "4e", 0, 0, 0.1603]], "relaxed_in": "r²SCAN", "starting_structure": "a calculated one from the Materials Project"}, "measured": ["The measured Néel temperature is 927 K (quoted by Zhang et al., Materials, 2022)."], "ground_state": {"method": "r²SCAN", "program": "dft", "energy_above_hull_meV_per_atom": 0, "magnetic_order": "antiferromagnetic"}, "notes_on_the_results": {"notes": ["The values aren't for the structure given, but for the one to which it relaxes again in PBEsol, where its volume is 13.4% smaller and its atoms move by up to 0.11 Å. The moments within its atoms' spheres are 32% below the ground state's.", "The resistivity that is given without an axis is the inverse of the conductivity's mean over directions, any mean free path is a mean too, and each plasma energy a root mean square. The mean free path is so short that a real crystal's resistivity would begin to saturate.", "The two spins conduct alike along every direction, so the current isn't polarised.", "Any mean free path isn't scaled to the converged plasma energies, and its convergence wasn't checked. With an eighth of the points on the mesh for the Fermi surface, the resistivity differs by up to 3%. For any spin that carries much of the current, the full mesh's density of states is within 3% of the converged one. The phonons' own mesh wasn't refined. At q = (0, 0, 0.5), q = (0.5, 0, 0.5) and q = (0.5, 0.5, 0.5) in the reciprocal axes of the cell that is given, where a distortion would double the magnetic cell, the phonons are merely interpolated, so an instability there could be missed.", "In PBEsol the crystal relaxed again to a volume 13% smaller than the ground state's. So a difference from a value for the structure given may be partly the structure's."]}, "run_times": {"this_property": ["PBEsol single point, 2 runs (10 atoms, spin-polarised): 5 s (98 k-points) and 12 s (972 k-points) on 4 vCPUs (AMD EPYC).", "PBEsol relaxation (10 atoms, 507 k-points, spin-polarised, 9 steps): 13 s on 16 vCPUs (AMD EPYC).", "PBEsol DFPT electron–phonon coupling with its ground state and Boltzmann resistivity (10 atoms, 432 k-points, 16-point q-mesh, 8,192-point fine k- and q-mesh, spin-polarised): 34 min on 60 vCPUs (Intel Xeon).", "Together these used 34 vCPU-hours."]}}